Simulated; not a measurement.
{"material": "amorphous Si₉₁Sr₉ oxynitride with 67% N", "nominal_atomic_percent": {"N": 39.44, "O": 19.42, "Si": 37.44, "Sr": 3.7}, "how_its_cells_were_made": "The learned potential PET-MAD-S 1.6 cooled 6 melts of about 101 atoms (starting temperature 3900 to 4300 K) at 86 to 95 K/ps, with its pressure corrected to DFT's, to 45% of their starting temperature, and then to 300 K in a few ps. VASP, in r²SCAN+rVV10 without spin, then relaxed each glass's atoms and volume at 0 K. Springs kept the hot anions from pairing. So fast a quench leaves more disorder than a real glass has, and the composition may really crystallise or unmix.", "cell": "Number 6 of 6. One cell's values scatter about the glass's.", "atoms_in_the_cell": {"N": 40, "O": 19, "Si": 38, "Sr": 3}, "structure": {"method": "A learned potential's quench, last relaxed in r²SCAN+rVV10 by our DFT code.", "cubic_cell_side_angstrom": 10.637, "positions_angstrom": {"N": [[0.96, 3.45, 10.52], [8.97, 2.49, 1.44], [1.99, 8.19, 0.09], [7.12, 8.59, 10.52], [9.48, 9.87, 9.85], [10.62, 7.9, 4.44], [4.63, 5.1, 7.87], [4.24, 2.72, 6.81], [6.71, 3.94, 0.96], [2.93, 1.21, 9.54], [5.88, 0.47, 9.26], [4.88, 5.64, 3.18], [8.35, 3.66, 6.11], [8.39, 1.39, 8.04], [0.82, 3.59, 2.49], [2.37, 6.66, 3.96], [4.49, 1.58, 4.36], [7.75, 1.29, 4.2], [2.44, 3.44, 4.68], [8.67, 4.26, 9.37], [0.02, 5.82, 8.02], [0.89, 1.21, 0.97], [2.99, 5.96, 9.43], [10.5, 2.31, 4.86], [1.95, 4.18, 7.27], [2.53, 5.63, 1.39], [1.9, 1.09, 3.55], [6.25, 5.96, 9.88], [7.16, 6.36, 4.74], [6.61, 3.03, 7.97], [2.38, 1.22, 6.24], [0.06, 8.51, 7.25], [8.22, 3.89, 3.68], [8.23, 7.31, 8.15], [9.4, 8.13, 1.56], [8.3, 9.1, 3.9], [0.26, 5.05, 5.11], [4.38, 9.67, 10.56], [5.79, 0.48, 6.54], [0.2, 6.03, 10.55]], "O": [[5.76, 8.34, 8.49], [4.4, 4.04, 10.6], [10.21, 3.45, 7.73], [6.09, 10.47, 3.14], [6.12, 2.57, 2.65], [3.43, 3.13, 2.11], [2.58, 6.68, 6.78], [2.71, 10.0, 1.91], [8.4, 5.83, 0.91], [8.13, 10.47, 1.58], [0.36, 1.23, 8.91], [5.83, 4.49, 5.57], [0.19, 10.4, 5.44], [4.66, 7.26, 5.37], [4.05, 7.76, 1.89], [4.94, 1.63, 0.76], [0.11, 10.0, 2.77], [10.53, 6.08, 2.63], [2.29, 8.83, 5.63]], "Si": [[0.79, 3.64, 4.21], [3.12, 2.28, 3.6], [10.37, 4.73, 9.43], [7.61, 4.76, 5.02], [1.9, 6.54, 0.0], [8.42, 3.22, 7.86], [9.51, 0.58, 8.99], [0.59, 8.86, 5.72], [0.63, 6.4, 4.04], [3.26, 8.85, 0.92], [1.38, 0.18, 2.23], [2.95, 5.47, 7.79], [4.34, 1.2, 6.06], [7.71, 3.25, 2.17], [3.47, 6.36, 2.64], [10.57, 2.61, 1.36], [2.65, 2.95, 6.36], [6.97, 7.41, 9.2], [5.51, 5.97, 4.67], [9.86, 6.53, 1.22], [1.46, 1.74, 10.06], [4.39, 0.75, 10.17], [7.51, 4.9, 10.48], [7.76, 10.47, 3.17], [6.03, 1.34, 3.77], [1.09, 1.04, 5.06], [9.84, 7.29, 7.9], [2.05, 4.03, 1.4], [8.78, 2.59, 4.76], [4.64, 5.31, 9.58], [9.77, 8.75, 3.18], [6.57, 1.27, 7.9], [5.84, 9.47, 9.73], [0.35, 4.65, 6.83], [3.01, 7.38, 5.39], [5.41, 3.84, 7.11], [5.18, 3.17, 1.16], [8.61, 9.32, 0.5]], "Sr": [[7.05, 8.67, 6.08], [2.03, 9.58, 8.56], [6.69, 7.36, 2.23]]}}, "density": {"method": "The volume that VASP's r²SCAN+rVV10 gave after the learned potential's quench.", "known_error": "It was 4% from the measured density (root mean square) in 45 oxide glasses and dense films.", "g_per_cm3": 3.03}, "thermal_conductivity": {"method": "Calculated by the harmonic theory of Allen and Feldman, in r²SCAN+rVV10 without spin, by our plane-wave PAW DFT code. That relaxed the cell's atoms again at its volume, to 0.003 eV/Å, and found its force constants by perturbation theory, at 500 eV and Γ. They were interpolated to 4×4×4 wavevectors, with the long-ranged forces of the Born charges. A mode's diffusivity sums its couplings to the others by the heat flux, and we gave that sum's delta function a Gaussian's standard deviation of 1.7 meV, which is four spacings of the lower half of the modes. The modes have Bose–Einstein statistics, and the structure is frozen at every temperature. Anharmonicity, the long free paths of sound waves, any electrons' heat and a film's interfaces are left out.", "known_error": "It usually reads low, and it failed its check on films. For about 55 bulk oxide glasses at room temperature, it gave a median 0.8 of the measured value, and 0.65 to 1.1 for eight in ten. About a quarter of those were measured as diffusivities, which we multiplied by our own heat capacities. For 19 oxide and nitride films the median was 0.8 too, but that range was 0.5 to 1.6, and it predicted the changes between one laboratory's films no better than assuming none. In–Zn and In–Ga–Zn oxides read 0.45 to 0.75, and no oxide of Hf or Zr could be checked. Other temperatures are nearly unchecked, and the cold values can be much lower still, as Si₃N₄'s was at 100 K.", "at_300_k_w_per_m_k": 1.16, "along_x_y_and_z_at_300_k_w_per_m_k": [1.29, 1.1, 1.09], "by_temperature_w_per_m_k": {"100 K": 0.446, "150 K": 0.704, "200 K": 0.899, "250 K": 1.05, "300 K": 1.16, "400 K": 1.31, "500 K": 1.4, "600 K": 1.46}}, "dielectric_response": {"method": "Perturbation theory in r²SCAN+rVV10 by our DFT code, on a shifted 2×2×2 mesh, with the ions' part from the harmonic modes at Γ. One soft mode can dominate that part in a cell.", "known_error": "These weren't themselves checked against measurements. In 356 oxide cells both constants were a median 2% above those of a method in VASP, whose static constant erred by about 25% against measured oxides. That one was 1.6 to 1.8 times too high for five of nine films with much La or Zr, and only 0.4 to 0.6 of the four highest measured constants, those of Nb₂O₅, SrTa₂O₆, LaLuO₃ and a bismuth borate.", "electronic_dielectric_constant": 3.55, "static_dielectric_constant": 9.12, "mean_born_charges_e": {"N": -2.29, "O": -1.99, "Si": 3.2, "Sr": 2.57}}, "run_times": ["r²SCAN+rVV10 relaxation, perturbation theory with a field and Allen–Feldman sums in our DFT code (100 atoms): 407 s on 16 vCPUs (AMD EPYC)."]}